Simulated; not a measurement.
{"fragment": "CCHCHCHCC", "formula": "C6H3", "covered_by": "Si*, 18 in the cell, or 14.5 a nm²", "face": "tetragonal WSi₂(112)", "about": "Part of a network of reactions for the thermal atomic layer deposition of WSi2 on itself. The slab was cut from the crystal at rev-vdW-DF2's lattice (a = 3.226, c = 7.858 Å), and is 8.4 Å thick, with its lowest 57% of atoms held and Si outermost. In rev-vdW-DF2 it had the lowest surface energy of 19 endings of 9 low-index faces that aren't polar, each in its smallest cell, at chemical potentials midway between those of the film's equilibria with its two neighbouring solids. In rev-vdW-DF2's tests of this slab with Cl, CO and an adatom, a finer k-mesh than the energies' moved an energy of adsorption by up to 0.005 eV (0.3%), a wider cell (where the site was the same) by 0.04 eV (2.4%), and more held layers by 0.09 eV (5.5%), where the percentages are of those energies' mean size. Its outer atoms shift off their symmetric places, in patterns that lie within 0.02 eV a cell of one another. The film is taken to be this form of the crystal, though it may grow in another, or be amorphous.", "method": "Plane-wave PAW DFT in our DFT code. rev-vdW-DF2 made the structures and vibrations, from starts that learned potentials proposed, and r²SCAN+rVV10, optB88-vdW and RPBE are single points on those structures. optB88-vdW is close kin to rev-vdW-DF2, so their agreement shows little. RPBE has no dispersion, so it binds large fragments too weakly, to the slab and to each other. A star marks what is adsorbed. Energies are electronic, with no zero-point energy unless they say so. PET-MAD ran with D3 dispersion. The slab is W24Si60, with its lowest 48 atoms held, in a cell of 1.24 nm² by 27.5 Å, with a dipole correction. Its k-mesh is 2×2 shifted for structures and 3×3 for energies, which are extrapolated from a Gaussian smearing of 0.2 eV. Each energy had a search for lower electronic states. rev-vdW-DF2's also tested for a magnet, and the other methods have spin only where it found one. In a bond or a structure the slab's atoms are marked (s) and the layer's (l), and z is from the slab's highest atom under the layer alone. Atoms count as bonded within 1.22 times the sum of their covalent radii plus 0.1 Å, and hollows of different stacking aren't told apart. Wavenumbers are with the slab held still, so by the reduced mass the stretch of a bond to one of its atoms is too low, by up to about half where that atom is much the lighter. The layer is held still too, so the stretch of a heavy atom's bond to one of its light atoms can be several times too low. The layer serves as the surface. Its atoms stay near their places in the lowest arrangement found in which all touch the slab, and none of the slab's moves by over about 1.8 Å. Each energy is taken against that layer alone. Whatever the equation names is added to the whole layer. Whether such a layer would form, or last at a process's temperature, isn't tested here.", "the_layer_alone_in_rev-vdW-DF2": {"copies_by_their_bonds": {"Si to 1 Si": 7, "Si to 2 Si and 1 W": 6, "Si to 2 Si": 2, "Si to 1 Si and 1 W": 1, "Si to 3 Si and 1 W": 1, "Si to 3 Si": 1}, "contacts_of_bonding_length_between_copies": {"Si–Si": 27}, "it_rebuilds_the_face": "It moves atoms of the slab by up to about 1.4 Å."}, "known_errors": ["Against 9 binding energies of H, O and small molecules on Ru, Rh and Ir, derived from measurements, the mean absolute error was 0.33 eV (29% of the mean size) in rev-vdW-DF2, 0.49 (43%) in r²SCAN+rVV10, 0.33 (29%) in optB88-vdW and 0.29 (25%) in RPBE. In rev-vdW-DF2, all of them were too strong. RPBE's error is mostly that of NH₃ and two alkanes, which it binds too weakly or not at all. In rev-vdW-DF2, 7 differences between them of over 0.2 eV (0.61 on average) were 25% off, and 100% had the right sign. So rev-vdW-DF2 missed our pass mark (0.2 eV and 25%, with differences under 50% off and 85% right in sign). Trends between faces are barely tested. No measured case had a halogen, a precursor or a large ligand, or was on Mo or a compound.", "That check is of clean faces. Among spectators only two values were checked, water's binding among O on Ru and CO's barrier to burning among O on Rh (with 0.44 of a layer, against the measured 0.5), and the mean absolute error was 0.18 eV (20% of the mean size) in rev-vdW-DF2, 0.33 (37%) in r²SCAN+rVV10, 0.18 (21%) in optB88-vdW and 0.27 (30%) in RPBE. These are too few for a pass.", "A lower arrangement may exist. A fragment that is no step's reactant has seldom had such a start.", "Of 161 random states and tops on covered faces, a search twice as long from another seed found one lower by over 0.1 eV for 29 (18%), by 1.12 eV at most, and only a higher one for 25. It found one for 1 of the 2 that had none.", "In 14 random cases with no spin in the narrower cells, VASP's r²SCAN+rVV10 gave the saddles' heights over their two ends within 0.008 eV of this program's on average (1.0% of their mean size), and 0.04 eV at worst."], "search": "The learned potential PET-MAD relaxed 112 starts, and then 96 changes to the lowest. Another learned potential relaxed the lowest again, with more starts. DFT relaxed 2 of the proposed structures.", "reaction": "6 CH4(g) → CCHCHCHCC* + 10.5 H2(g)", "its_energy_eV": {"covered": {"rev-vdW-DF2": 7.69, "r²SCAN+rVV10": 8.7, "optB88-vdW": 7.41, "RPBE": 9.31, "range": "1.90 eV, 23% of their mean size (1.29 eV without RPBE)", "signs": "agree"}, "clean": {"rev-vdW-DF2": 7.51, "r²SCAN+rVV10": 8.38, "optB88-vdW": 7.46, "RPBE": 9.29}}, "rise_from_the_clean_face_eV": {"rev-vdW-DF2": 0.18, "r²SCAN+rVV10": 0.32, "optB88-vdW": -0.06, "RPBE": 0.02, "range": "0.38 eV, 262% of their mean size (0.38 eV without RPBE)", "signs": "differ"}, "in_rev-vdW-DF2": {"bonded": "C to 2 Si (×2); C to 1 Si", "bonded_on_the_clean_face": "C to 2 Si and 1 W; C to 1 W; C to 1 Si; C to 2 Si", "bonds_to_the_slab_Å": {"C1–Si(l)": [1.86, 1.87], "C2–Si(l)": [1.85], "C9–Si(l)": [1.85, 1.88]}, "own_bonds_Å": {"C1–C2": 1.41, "C2–C3": 1.42, "C3–H4": 1.1, "C3–C5": 1.4, "C5–H6": 1.09, "C5–C7": 1.43, "C7–H8": 1.1, "C7–C9": 1.39}, "bader_charge_e": -3.49, "bader_charges_e": {"C1": -1.43, "C2": -0.69, "C3": -0.01, "H4": 0.03, "C5": -0.02, "H6": 0.03, "C7": 0.01, "H8": 0.03, "C9": -1.45}, "work_function_eV": {"the_layer_alone": 4.77, "with_it": 4.51}, "structure_Å": "C1 0.00 0.00 2.57; C2 -0.37 -1.17 3.25; C3 -1.10 -1.37 4.45; H4 -1.37 -0.48 5.03; C5 -1.44 -2.61 5.00; H6 -1.95 -2.57 5.97; C7 -1.23 -3.93 4.49; H8 -1.57 -4.76 5.12; C9 -0.66 -4.19 3.25; Si(l) -1.11 1.38 2.00; Si(l) 1.47 -0.04 1.41; Si(l) -0.13 -2.72 2.25; Si(l) -0.12 -5.53 2.06"}, "notes_on_the_results": {"doubts": ["CCHCHCHCC* moves an atom of the slab or the layer by 1.45 Å, so it doesn't simply lie on the face as that was cut."]}, "run_times": ["a search for a fragment's layers with the learned potential PET-MAD (113 atoms): 3,032 s on 16 vCPUs (AMD EPYC).", "anneals by molecular dynamics, and relaxations with a learned potential, and not DFT (102 atoms): 103 s on one shared H100.", "relaxations with a learned potential, and not DFT, 2 runs (102 to 111 atoms): 2 to 30 s each on one shared H100.", "rev-vdW-DF2 relaxation of a slab in our DFT code, 7 runs (102 to 111 atoms): 54 to 232 s each on 16 vCPUs (AMD EPYC).", "rev-vdW-DF2 single point on a slab in our DFT code, with a search for lower electronic states, 4 runs (102 to 111 atoms): 28 to 507 s each on 16 vCPUs (AMD EPYC, Intel Xeon).", "a search for a fragment's poses with the learned potential PET-MAD (111 atoms): 1,884 s on 16 vCPUs (Intel Xeon).", "r²SCAN+rVV10 single point on a slab in our DFT code, with a search for lower electronic states, 2 runs (102 to 111 atoms): 154 to 193 s each on 16 vCPUs (AMD EPYC, Intel Xeon).", "optB88-vdW single point on a slab in our DFT code, with a search for lower electronic states, 2 runs (102 to 111 atoms): 45 to 131 s each on 16 vCPUs (AMD EPYC, Intel Xeon).", "RPBE single point on a slab in our DFT code, with a search for lower electronic states, 2 runs (102 to 111 atoms): 51 to 101 s each on 16 vCPUs (AMD EPYC, Intel Xeon).", "rev-vdW-DF2 force constants of an adsorbate by finite differences in our DFT code, 2 runs (111 atoms): 555 to 578 s each on 16 vCPUs (AMD EPYC, Intel Xeon)."]}